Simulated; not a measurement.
{"material": "amorphous Ge₄₇Se₃₇S₁₆", "family": "selector and phase-change alloys", "design": {"base": "Ge", "second": "Se", "second_percent": 37, "third": "S", "third_percent": 16, "fourth": null, "fourth_percent": 0}, "nominal_atomic_percent": {"Ge": 47.0, "S": 16.0, "Se": 37.0}, "method": "One cell of this glass, which learned potentials quenched from the melt and DFT then relaxed. One cell's values scatter about the glass's. The melts were cooled under a load, which was chosen to bring six trial glasses near their measured densities. So fast a quench leaves more disorder than a real glass has, and the composition may really crystallise or unmix. VASP then calculated the cells in r²SCAN+rVV10 at one k-point, without spin. A cell counts as relaxed if no force is over 0.15 eV/Å. A learned potential proposes how the ions follow a strain or a field, and directions in which it slides are pinned. That can leave one cell's modulus a fifth too high. The moduli are Voigt's averages, an upper bound. Neighbours are counted within 0.4 Å of the sum of their covalent radii but not across four-membered rings, and their means are over the atoms. The mean bond length averages each kind of bond's median. The formation energy is from the elements' crystals and molecules, whose runs had their own cutoff and k-meshes, with no correction. The electrons' responses are plain r²SCAN's. The spectrum is of independent electrons on a finer mesh, with the empty bands raised by HSE06's shift. Tauc's line is fitted where α is 100,000 to 400,000 per cm. The index is at 1550 nm, from that spectrum alone. The index leaves out the defects' absorption, below the Tauc gap or under 0.25 eV in r²SCAN. A nearly gapless cell's index can be a fifth from the others'.", "check_against_measurements": {"summary": "Against measurements on chalcogenide films and glasses, this method's mean error, and its root-mean-square error in a change, were: density 3% low and 4% (32 cases, and 1 with no value); Young's modulus 14% low and 20% (32 cases); index 7% high and 11% (18 cases); dielectric constant κ 4% high and 24% (8 cases, and 2 with no value); Tauc gap 22% low and 29% (27 cases). Over amorphous materials of all sorts, they were 1% high and 2% for 50 bond lengths, and 1% high and 13% for 53 coordination numbers. Between like materials the Tauc gap did no better than predicting no change. There were too few cases to judge dielectric constant κ. No formation energy or thermal conductivity was compared.", "properties": {"density": {"bar": "met", "least_change_taken_as_resolved": "10%"}, "Young's modulus": {"bar": "missed, with an error in a change of 20%, against a bar of 13% and 44% for predicting no change", "least_change_taken_as_resolved": "22%"}, "refractive index": {"bar": "missed, with an error in a change of 11%, against a bar of 3.5% and 22% for predicting no change", "least_change_taken_as_resolved": "13%"}, "mean bond length": {"bar": "missed, with an error in a change of 2.7% among films, against a bar of 2% and 22% for predicting no change", "least_change_taken_as_resolved": "4%"}, "mean coordination number": {"bar": "missed, with an error in a change of 13% (15% among films), against a bar of 10% and 69% for predicting no change", "least_change_taken_as_resolved": "17%"}}, "failed": {"Tauc gap, between like materials": "an error in a change of 29%, against a bar of 9% and 24% for predicting no change"}}, "atoms_in_the_cell": {"Ge": 47, "S": 16, "Se": 37}, "density_g_per_cm3": 4.452, "youngs_modulus_gpa": 32.301, "mean_coordination": 2.88, "mean_bond_length_angstrom": 2.426, "formation_energy_ev_per_atom": -0.166, "static_dielectric_constant": 18.045, "refractive_index": 3.126, "tauc_gap_ev": 1.189, "bulk_modulus_gpa": 21.256, "shear_modulus_gpa": 12.954, "electronic_dielectric_constant": 9.266, "hse06_gap_between_levels_at_gamma_ev": 1.316, "failures": [], "structure_from_the_learned_potential": {"cubic_cell_side_angstrom": 13.662, "positions_angstrom": {"Ge": [[12.911, 4.723, 6.015], [9.391, 1.65, 7.833], [9.021, 3.46, 2.713], [5.706, 10.234, 11.755], [8.755, 8.87, 1.645], [11.163, 13.623, 8.409], [2.48, 12.584, 7.852], [12.435, 2.531, 11.745], [8.966, 2.242, 12.199], [1.528, 4.743, 12.017], [6.328, 11.688, 0.078], [5.696, 6.485, 5.49], [12.159, 4.91, 3.608], [13.588, 0.272, 8.968], [3.991, 7.812, 13.442], [6.339, 11.796, 2.63], [10.657, 11.203, 13.475], [3.561, 13.513, 4.933], [1.32, 3.521, 8.472], [11.752, 10.397, 3.939], [3.634, 2.792, 1.67], [8.676, 12.61, 10.566], [6.794, 6.779, 1.372], [2.964, 12.674, 11.143], [8.965, 6.638, 7.14], [13.629, 3.141, 2.49], [5.594, 2.464, 9.597], [4.88, 4.331, 0.158], [11.657, 4.868, 10.989], [3.504, 0.347, 1.089], [5.944, 4.359, 6.84], [11.48, 6.889, 9.43], [8.148, 12.786, 4.342], [9.399, 4.15, 8.566], [12.259, 2.25, 0.581], [2.454, 6.852, 6.671], [6.102, 12.112, 7.995], [11.013, 10.68, 6.433], [1.822, 7.741, 9.736], [0.091, 13.28, 2.251], [12.411, 6.873, 7.121], [7.896, 8.989, 4.528], [1.671, 9.99, 12.895], [11.733, 8.091, 12.722], [6.315, 2.13, 4.253], [9.748, 0.758, 5.503], [12.193, 8.264, 2.763]], "S": [[9.416, 4.33, 10.978], [7.584, 3.332, 5.648], [4.007, 12.548, 2.76], [1.789, 3.986, 1.37], [11.575, 13.133, 6.145], [1.277, 0.69, 7.191], [4.202, 13.344, 9.162], [10.79, 1.1, 11.23], [9.362, 7.554, 9.253], [10.711, 7.794, 5.972], [7.446, 1.617, 2.468], [4.383, 6.285, 1.399], [3.58, 10.404, 10.974], [0.829, 5.517, 9.823], [0.78, 1.299, 3.541], [10.155, 3.092, 0.511]], "Se": [[10.046, 11.083, 2.328], [12.572, 8.691, 10.598], [7.192, 4.608, 0.157], [8.496, 12.621, 13.275], [10.245, 7.045, 2.241], [6.042, 0.112, 5.525], [0.198, 6.74, 3.343], [7.184, 10.619, 9.888], [1.672, 4.65, 6.097], [4.006, 4.419, 11.629], [3.88, 6.91, 8.504], [3.425, 9.763, 0.948], [7.397, 0.627, 8.77], [6.923, 4.643, 8.996], [0.313, 11.312, 3.497], [4.195, 3.163, 3.956], [6.866, 8.19, 6.734], [3.646, 7.364, 4.696], [1.885, 7.34, 12.518], [10.781, 2.304, 4.085], [12.483, 3.187, 7.823], [0.774, 1.677, 10.786], [12.127, 5.816, 13.14], [0.892, 11.705, 9.42], [4.311, 2.792, 7.477], [12.952, 9.375, 0.638], [8.524, 11.06, 6.117], [5.686, 9.814, 3.733], [5.865, 7.851, 11.994], [0.639, 8.391, 7.026], [3.387, 11.283, 6.153], [5.082, 0.002, 12.98], [1.434, 13.232, 0.23], [11.677, 0.024, 1.241], [10.622, 11.529, 9.36], [9.484, 8.944, 12.813], [7.245, 6.122, 3.746]]}}, "structure_relaxed_by_dft": {"cubic_cell_side_angstrom": 13.67, "positions_angstrom": {"Ge": [[12.952, 4.683, 5.98], [9.404, 1.67, 7.705], [9.164, 3.396, 2.796], [5.716, 10.204, 11.775], [8.747, 9.297, 1.704], [11.063, 0.041, 8.674], [2.357, 12.486, 8.086], [12.445, 2.634, 11.787], [8.974, 2.191, 12.264], [1.515, 4.886, 12.057], [6.502, 11.417, 0.333], [5.724, 6.415, 5.375], [12.151, 4.973, 3.551], [13.51, 0.265, 9.169], [3.883, 7.815, 13.432], [6.463, 12.264, 3.171], [10.564, 11.467, 12.432], [3.362, 0.467, 4.709], [1.361, 3.499, 8.492], [11.974, 10.356, 4.167], [3.648, 2.756, 1.477], [7.81, 12.69, 10.421], [6.75, 6.913, 1.378], [3.244, 12.913, 11.256], [9.077, 6.533, 7.049], [13.646, 3.189, 2.434], [5.774, 2.288, 9.457], [4.938, 4.395, 0.103], [11.58, 4.94, 11.082], [3.493, 0.308, 0.937], [5.949, 4.31, 6.763], [11.463, 6.883, 9.447], [8.759, 12.409, 4.346], [9.493, 4.162, 8.531], [12.286, 2.223, 0.574], [2.528, 6.799, 6.642], [5.538, 11.603, 7.515], [11.335, 10.414, 6.667], [1.867, 7.705, 9.738], [0.153, 13.232, 2.177], [12.478, 6.801, 7.16], [7.876, 9.123, 4.616], [1.799, 10.239, 12.962], [11.673, 8.238, 12.768], [6.433, 2.014, 4.169], [10.062, 0.526, 5.524], [12.205, 8.377, 2.711]], "S": [[9.39, 4.271, 10.99], [7.627, 3.24, 5.608], [3.661, 12.788, 2.791], [1.827, 4.04, 1.338], [11.744, 12.946, 6.494], [1.181, 0.569, 7.346], [4.29, 13.233, 9.067], [10.867, 1.102, 11.326], [9.363, 7.557, 9.135], [10.831, 7.744, 5.925], [7.566, 1.621, 2.359], [4.366, 6.275, 1.371], [3.504, 10.585, 11.143], [0.84, 5.535, 9.803], [0.796, 1.316, 3.445], [10.176, 3.068, 0.543]], "Se": [[10.298, 11.323, 2.721], [12.527, 8.726, 10.592], [7.236, 4.793, 0.074], [8.624, 12.637, 13.379], [10.121, 7.343, 2.284], [5.887, 13.666, 5.279], [0.188, 6.768, 3.215], [6.804, 10.433, 9.614], [1.712, 4.624, 6.021], [3.976, 4.437, 11.626], [3.943, 6.863, 8.483], [3.587, 9.796, 0.998], [7.364, 0.58, 8.306], [6.98, 4.58, 8.901], [0.484, 11.351, 3.556], [4.18, 2.91, 3.86], [6.955, 8.024, 6.712], [3.686, 7.378, 4.658], [1.689, 7.399, 12.728], [10.974, 2.193, 4.13], [12.559, 3.162, 7.819], [0.784, 1.825, 10.796], [11.905, 5.935, 13.239], [0.763, 11.766, 9.73], [4.345, 2.73, 7.415], [12.842, 9.578, 0.681], [8.886, 10.869, 6.235], [5.712, 10.239, 4.329], [5.611, 7.78, 11.829], [0.706, 8.319, 7.13], [3.248, 10.978, 6.575], [5.219, 13.49, 12.987], [1.402, 13.216, 0.043], [11.752, 13.632, 1.142], [10.053, 11.732, 9.672], [9.446, 9.149, 12.739], [7.134, 5.832, 3.592]]}}, "run_times": ["melt and quench on a learned NEP in LAMMPS, and an anneal on PET-MAD-S 1.6, 6 runs (100 atoms): 873 to 1,167 s each on 4 vCPUs (AMD EPYC, Intel Xeon).", "r²SCAN+rVV10 relaxation in VASP, 6 runs (100 atoms): 553 to 2,578 s each on 16 vCPUs (AMD EPYC, Intel Xeon).", "r²SCAN response to a field in VASP, 4 runs (100 atoms): 1,400 to 2,230 s each on 16 vCPUs (AMD EPYC, Intel Xeon).", "r²SCAN+rVV10 force constants in VASP, 4 runs (100 atoms): 468 to 639 s each on 16 vCPUs (AMD EPYC).", "r²SCAN+rVV10 elastic constants in VASP, 6 runs (100 atoms): 829 to 1,321 s each on 16 vCPUs (AMD EPYC).", "HSE06 levels in VASP, 4 runs (100 atoms): 133 to 215 s each on 16 vCPUs (AMD EPYC).", "r²SCAN optical spectrum in VASP, 4 runs (100 atoms): 407 to 613 s each on 16 vCPUs (AMD EPYC)."]}